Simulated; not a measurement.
{"formula": "CoIr4Ga3", "space_group": "I4/mmm", "property": "Bader charges", "method": {"name": "r²SCAN, with Bader's analysis of the density", "program": "our DFT code", "known_error": "In our tests on over 100 crystals, our DFT code's and VASP's mean charges of an element differed by 0.01 e in the median, and by about 0.3 e at most, in perchlorates, where our DFT code's match a calculation with all the electrons."}, "notes": ["A Bader charge is not an oxidation state: in a salt it's usually smaller, and in an alloy it also counts how the atoms share the space.", "Our own script averages the atoms' charges, and gives any maximum of the density on a bond between two like atoms of a non-metal or metalloid to those atoms.", "Electrons between the atoms, as in an electride, count as an atom's unless the density has a maximum there.", "The values leave out spin–orbit coupling.", "The remaining notes are on the crystal's structure and ground state.", "r²SCAN can give a metal moments that are too large, or that the real one lacks, and can choose the wrong order."], "values": {"mean_charges_e": {"Co": 0.56, "Ir": -0.81, "Ga": 0.9}, "mean_basin_volumes_Å3": {"Co": 9.6, "Ir": 17.6, "Ga": 9.6}}, "structure": {"cell": {"a": 4.251, "c": 12.013}, "sites": [["Co", "2a", 0, 0, 0], ["Ir", "8g", 0, 0.5, 0.1256], ["Ga", "2b", 0, 0, 0.5], ["Ga", "4e", 0, 0, 0.2467]], "relaxed_in": "r²SCAN", "starting_structure": "a calculated one from the Alexandria database"}, "ground_state": {"method": "r²SCAN", "program": "our DFT code", "energy_above_hull_meV_per_atom": 0, "magnetic_order": "ferromagnetic"}, "run_times": {"this_property": ["Our DFT code, r²SCAN single point with Bader charges (8 atoms, 784 k-points, spin-polarised): 62 s on 4 vCPUs (AMD EPYC)."]}}